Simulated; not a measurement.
{"formula": "BaLaZn2Ge2", "space_group": "P-3m1", "property": "electric field gradients and quadrupole couplings", "method": {"name": "r²SCAN", "program": "dft", "known_error": "In our tests on 74 crystals, 83 quadrupole couplings of various elements lay typically 10% from the measured ones, and within 25% four times in five, though small ones can be far off."}, "notes": ["The gradients are for atoms at rest. Vzz is the tensor's principal value of largest size. A coupling is the size of eQVzz/h, for the isotope's tabulated quadrupole moment Q (Stone, IAEA, INDC(NDS)-0833, 2021)."], "caution": "Some of these results are doubtful; see the notes after them.", "structure": {"cell": {"a": 4.331, "c": 9.343}, "sites": [["Ba", "1a", 0, 0, 0], ["La", "1b", 0, 0, 0.5], ["Zn", "2d", "1/3", "2/3", 0.2772], ["Ge", "2d", "1/3", "2/3", 0.7309]], "relaxed_in": "r²SCAN", "starting_structure": "a calculated one from the Alexandria database"}, "values": {"sites": {"Ba": {"Vzz_1e21_V_per_m2": -6.36, "asymmetry": 0.0, "isotope": "137Ba", "quadrupole_coupling_size_MHz": 36.3, "highest_NQR_line_MHz": 18.2}, "La": {"Vzz_1e21_V_per_m2": 2.59, "asymmetry": 0.0, "Vzz_axis": "along c", "isotope": "139La", "quadrupole_coupling_size_MHz": 12.9, "highest_NQR_line_MHz": 2.76}, "Zn": {"Vzz_1e21_V_per_m2": 6.11, "asymmetry": 0.0, "isotope": "67Zn", "quadrupole_coupling_size_MHz": 18.0, "highest_NQR_line_MHz": 5.4}, "Ge": {"Vzz_1e21_V_per_m2": -3.3, "asymmetry": 0.0, "isotope": "73Ge", "quadrupole_coupling_size_MHz": 15.7, "highest_NQR_line_MHz": 2.61}}}, "ground_state": {"method": "r²SCAN", "program": "dft", "energy_above_hull_meV_per_atom": 5, "magnetic_order": "none"}, "notes_on_the_results": {"notes": ["At Ba, Zn and Ge, a coarser mesh of k-points may change the gradient by up to a quarter, or by 0.04 × 10²¹ V/m² where it is small."]}, "run_times": {"this_property": ["r²SCAN single point with electric field gradients (6 atoms, 3,087 k-points): 17 s on 16 vCPUs (AMD EPYC).", "r²SCAN single point with electric field gradients (6 atoms, 1,575 k-points): 28 s on 4 vCPUs (AMD EPYC).", "Together these used 6.4 vCPU-minutes."]}}